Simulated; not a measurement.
{"formula": "Na5Er4Si4O16F", "space_group": "I-4", "property": "dielectric response", "method": {"name": "r²SCAN perturbation theory, at 0 K", "program": "our DFT code", "known_error": "In our tests against measurements, in r²SCAN, electronic permittivities of main-group and closed-shell compounds were typically 4% too high (65 crystals), and static ones under 20 were 4% off (85, mostly measured at room temperature); in oxides with 4f in the core, three electronic ones were within 7% and four static ones under 30 were 1 to 22% off."}, "notes": ["The indices and the reflectance, at normal incidence, hold well below the gap and above the vibrations, and the polarisability is by Clausius and Mossotti's relation. A single permittivity is a mean over directions, and the single index and the reflectance follow from the mean electronic permittivity. The principal indices are listed lowest first, and the birefringence is their spread.", "Tensors have x along a and y in the plane of a and b, and a Born tensor is that of the atom at its site's listed position, with a row for each direction of the field. An element's sites are numbered in the structure's order.", "The listed frequencies are harmonic, at Γ and transverse, with each degenerate set given once. Stability away from Γ wasn't calculated.", "The static permittivity is for a cell that keeps its shape, so it leaves out any part from a piezoelectric strain.", "The remaining notes are on the crystal's structure and ground state.", "Er is calculated as trivalent, with its 4f electrons held in the core, so their moment and levels are left out. Its PAW file is pslibrary's, regenerated with an added f projector that was set by agreement with VASP.", "The gap in r²SCAN is usually too narrow, but the 4f levels that are left out, above all Pr's and Tb's, can really lie inside a wide gap, and make the real one narrower still."], "structure": {"cell": {"a": 11.447, "c": 5.369}, "sites": [["Na", "2a", 0, 0, 0], ["Na", "8g", 0.0893, 0.3948, 0.4906], ["Er", "8g", 0.1151, 0.8185, 0.4755], ["Si", "8g", 0.1043, 0.2469, 0.9885], ["O", "8g", 0.0331, 0.2057, 0.7409], ["O", "8g", 0.0489, 0.1852, 0.2339], ["O", "8g", 0.1107, 0.3882, 0.0163], ["O", "8g", 0.2038, 0.7623, 0.071], ["F", "2b", 0, 0, 0.5]], "relaxed_in": "r²SCAN", "starting_structure": "a calculated one from the Materials Project"}, "values": {"static_permittivity": 11.2, "electronic_permittivity": 2.95, "ionic_permittivity": 8.3, "refractive_index": 1.72, "principal_refractive_indices": [1.714, 1.714, 1.728], "birefringence": 0.014, "reflectance_below_the_gap": 0.07, "electronic_polarisability_Å3_per_formula_unit": 33.1, "static_permittivity_tensor": [[9.58, 0, 0], [0, 9.58, 0], [0, 0, 14.6]], "electronic_permittivity_tensor": [[2.94, 0, 0], [0, 2.94, 0], [0, 0, 2.99]], "born_charges_e": [{"site": "Na1", "mean": 1.11, "tensor": [[1.1, 0.02, 0], [-0.02, 1.1, 0], [0, 0, 1.12]]}, {"site": "Na2", "mean": 1.12, "tensor": [[1.14, 0.05, 0], [0.07, 1.15, 0.01], [-0.01, 0.01, 1.07]]}, {"site": "Er", "mean": 3.66, "tensor": [[4.0, -0.16, -0.16], [-0.14, 3.42, -0.02], [-0.05, -0.05, 3.56]]}, {"site": "Si", "mean": 2.94, "tensor": [[2.79, 0.44, -0.03], [0.38, 2.67, 0.08], [-0.08, 0.03, 3.36]]}, {"site": "O1", "mean": -2.0, "tensor": [[-2.26, -0.05, -0.52], [-0.07, -1.34, -0.4], [-0.49, -0.4, -2.38]]}, {"site": "O2", "mean": -1.98, "tensor": [[-2.14, -0.14, 0.36], [-0.08, -1.38, 0.41], [0.38, 0.44, -2.43]]}, {"site": "O3", "mean": -1.77, "tensor": [[-1.86, -0.15, -0.02], [-0.14, -2.09, -0.07], [-0.01, -0.09, -1.35]]}, {"site": "O4", "mean": -1.91, "tensor": [[-1.82, 0.24, 0.33], [0.2, -2.01, 0.04], [0.36, 0.01, -1.89]]}, {"site": "F", "mean": -1.4, "tensor": [[-1.63, -0.06, 0], [0.06, -1.63, 0], [0, 0, -0.92]]}], "infrared_active_frequencies_cm-1": [89, 89, 102, 113, 118, 130, 152, 160, 160, 173, 179, 183, 196, 202, 216, 223, 234, 235, 245, 245, 276, 276, 281, 311, 322, 328, 384, 394, 418, 446, 493, 509, 525, 540, 571, 574, 867, 875, 905, 916, 936, 938, 972, 980], "permittivity_that_each_adds": [0.02, 0.07, 1.15, 0.04, 0.48, 0.03, 0.0, 0.17, 0.05, 1.01, 0.21, 0.01, 1.3, 0.55, 0.22, 0.06, 0.69, 0.1, 0.28, 0.0, 0.71, 0.2, 0.0, 0.02, 0.0, 0.02, 0.0, 0.0, 0.0, 0.0, 0.03, 0.26, 0.04, 0.07, 0.0, 0.01, 0.01, 0.04, 0.11, 0.06, 0.15, 0.04, 0.09, 0.0], "other_optical_frequencies_cm-1": [104, 110, 129, 156, 157, 183, 185, 221, 248, 257, 278, 307, 388, 422, 496, 523, 551, 865, 913, 929, 984], "highest_polar_longitudinal_frequency_cm-1": 1041}, "ground_state": {"method": "r²SCAN", "program": "our DFT code", "energy_above_hull_meV_per_atom": 3, "magnetic_order_without_4f_moments": "none"}, "notes_on_the_results": {"notes": ["Of the 8.30 that the ions add to the mean permittivity, 1.30 comes from the vibration at 196 cm⁻¹ (kinetic energy 64% O and 23% Er), 1.15 from that at 102 cm⁻¹ (63% Na and 27% Er) and 1.01 from that at 173 cm⁻¹ (49% Na, 22% O, 13% F and 13% Er). The polar vibrations' mean frequency, weighted by what each adds and taken over inverse squares, is 170 cm⁻¹.", "The lowest optical vibration's kinetic energy is 60% Na and 28% Er, and the highest one's 58% O and 42% Si."]}, "run_times": {"this_property": ["Our DFT code, r²SCAN DFPT Γ-point phonons, permittivity and Born charges with their ground state (30 atoms, 24 k-points): 9.5 min on 16 vCPUs (AMD EPYC)."]}}